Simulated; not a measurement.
{"material": "TiRe on c-BN(001)", "family": "contacts to nitride semiconductors", "design": {"semiconductor": "c-BN", "face": "(001)", "contact": "TiRe"}, "name": "TiRe on c-BN(001)", "semiconductor": "c-BN", "semiconductor_face": "(001)", "contact": "TiRe", "contact_structure": "relaxed from COD 1523516", "contact_space_group": "Pm-3m", "spin": "none, so any magnetic order is left out", "terminating_element": null, "segregated_element": null, "method": "Periodic cells of alternating semiconductor and contact, each with two interfaces and its own orientation of the contact, which takes the strain. The learned potential PET-MAD chose each cell's endings and arrangement. Our DFT code then relaxed all but the semiconductor's middle in r²SCAN (PAW, 480 eV). A barrier joins r²SCAN's Fermi level to the bulk's HSE06 band edges through the electrostatic potential in that middle, with spin–orbit coupling in the valence edge. It and the interface energy are means of the cell's two interfaces. The interface energy is against the bulk semiconductor and the strained contact, whose strain energy is the learned potential's, at the chemical potentials given, which are in the middle of any range that is left free, and against the pure element for any added atoms. That with no reservoir has each cell at the potentials that favour it least, of those that the two crystals allow. A relaxation has settled once its forces are under 0.12 eV/Å and the next step promises under 0.03 eV, or once they are under 0.35 eV/Å and two steps have gained under 0.03 eV.", "check_against_measurements": {"summary": "This method failed its comparison with measurements on such contacts. Against published electron barriers of 13 contacts on GaN and AlN, it was 1.16 eV off (root mean square), though studies of n-type and p-type layers differ by more than that among themselves. Within one study, the difference between two contacts was 1.00 eV off, which is worse than the 0.42 eV of predicting none. AlGaN₂, BN, most compounds and interface energies are unchecked. That comparison came before the search was made to favour stoichiometric faces, and a rerun of most of its cases was still worse than predicting none. The calculated gaps of GaN and AlN are 3.15 and 5.61 eV, against a measured 3.43 (Liu et al., MRS Proceedings) and 6.02 (Physical Review B 82, 075208, 2010). So these values are this method's, and aren't known to be a real contact's.", "properties": {}}, "notes": ["every interface is clean and at 0 K; the search lets the outer 3 to 4 Å of each crystal mix, which for a reactive metal can take up most or all of the contact, as that may be only 11 Å thick", "the search is short and can miss the lowest arrangement, and the barriers have no image lowering or band bending", "the k-mesh is shifted to leave out the zone's centre, so states at a band's very edge aren't sampled; a negative barrier means that the Fermi level lies in the band, and its size is rough", "VASP supplied the band edges' small steps from the k-mesh to the true extrema, and the spin–orbit shift", "in choosing the cells, any more or less N than a stoichiometric face has was priced at whichever end of the semiconductor's range of chemical potentials favours it least"], "electron_barrier_eV": 3.41, "hole_barrier_eV": 2.37, "hse06_band_gap_eV": 5.78, "interface_energy_J_per_m2": 3.32, "interface_energy_with_no_reservoir_J_per_m2": 3.66, "values_are": "means over the cells", "cells_without_a_result": 0, "barrier_standard_error_eV": 0.19, "barrier_standard_error_is": "from the 0.27 eV by which such a contact's cells usually scatter", "chemical_potentials_against_the_elements_eV": {"B": -1.32, "N": -1.32, "Ti": -0.44, "Re": -0.44}, "cells": [{"contact_face": "(100)", "contact_strains_percent": [4.1, 4.1], "area_angstrom2": 52.2, "formula": "B69N69Re20Ti25", "electron_barrier_eV": 3.37, "hole_barrier_eV": 2.41, "interface_energy_J_per_m2": 3.17, "rough_electron_barriers_at_the_semiconductors_upper_and_lower_faces_from_the_field_in_its_middle_eV": [3.13, 3.62], "k_mesh": [4, 4, 1], "largest_force_eV_per_angstrom": 0.292, "relaxation_settled": true, "thickest_mixed_layer_angstrom": 0.0, "contact_atoms": 45, "contact_atoms_over_3.6_angstrom_from_the_semiconductors": 25, "structure_from_the_learned_potential": {"lattice_angstrom": [[5.11, 5.11, 0.0], [-5.11, 5.11, 0.0], [0.973, 2.777, 29.41]], "species": ["Ti", "Ti", "Ti", "Ti", "Ti", "Re", "Re", "Re", "Re", "Re", "Ti", "Ti", "Ti", "Ti", "Ti", "B", "B", "B", "B", "N", "N", "N", "N", "N", "N", "N", "N", "B", "B", "B", "B", "B", "B", "B", "B", "N", "N", "N", "N", "N", "N", "N", "N", "B", "B", "B", "B", "B", "B", "B", "B", "N", "N", "N", "N", "N", "N", "N", "N", "B", "B", "B", "B", "B", "B", "B", "B", "N", "N", "N", "N", "N", "N", "N", "N", "B", "B", "B", "B", "B", "B", "B", "B", "N", "N", "N", "N", "N", "N", "N", "N", "B", "B", "B", "B", "B", "B", "B", "B", "N", "N", "N", "N", "N", "N", "N", "N", "B", "B", "B", "B", "B", "B", "B", "B", "N", "N", "N", "N", "N", "N", "N", "N", "B", "B", "B", "B", "B", "B", "B", "B", "N", "N", "N", "N", "N", "N", "N", "N", "B", "B", "B", "B", "B", "B", "B", "B", "N", "N", "N", "N", "B", "N", "Ti", "Ti", "Ti", "Ti", "Ti", "Re", "Re", "Re", "Re", "Re", "Ti", "Ti", "Ti", "Ti", "Ti", "Re", "Re", "Re", "Re", "Re", "Ti", "Ti", "Ti", "Ti", "Ti", "Re", "Re", "Re", "Re", "Re"], "cartesian_positions_angstrom": [[-3.32, 6.659, -11.004], [0.765, 8.667, -11.001], [-1.277, 2.553, -10.98], [2.833, 4.566, -10.969], [-0.28, 5.646, -10.968], [1.787, 6.672, -9.577], [0.76, 3.539, -9.575], [-0.36, 0.39, -9.447], [-2.199, 4.714, -9.45], [-1.283, 7.662, -9.192], [1.367, 1.519, -8.129], [1.192, 8.69, -8.122], [2.636, 4.906, -7.912], [-0.084, 5.316, -7.915], [-1.275, 2.553, -7.591], [-2.452, 5.061, -7.176], [5.0, 5.157, -7.178], [-2.161, 7.686, -7.097], [-0.403, 7.644, -7.099], [-0.081, 3.874, -6.37], [2.636, 6.346, -6.368], [-0.032, 8.971, -6.338], [-2.526, 6.358, -6.338], [0.023, 1.25, -6.333], [-2.579, 3.857, -6.333], [-0.007, 6.483, -6.265], [2.56, 3.739, -6.262], [1.222, 3.819, -5.494], [1.332, 6.403, -5.494], [3.811, 6.385, -5.425], [-1.254, 3.836, -5.425], [-3.822, 3.827, -5.405], [1.266, 1.284, -5.404], [3.784, 3.84, -5.359], [-1.228, 6.38, -5.36], [1.278, 5.111, -4.56], [1.262, 2.554, -4.528], [1.292, 7.668, -4.528], [-3.834, 5.11, -4.516], [-1.278, 2.555, -4.512], [3.832, 5.114, -4.506], [-1.276, 5.107, -4.504], [-1.278, 7.665, -4.486], [5.105, 5.112, -3.603], [-0.003, 2.554, -3.612], [-2.551, 2.557, -3.612], [-2.55, 5.109, -3.603], [2.543, 2.559, -3.6], [2.538, 5.11, -3.618], [0.019, 5.11, -3.618], [0.011, 7.662, -3.6], [0.0, 1.278, -2.71], [0.0, 3.832, -2.71], [-2.555, 3.832, -2.71], [-2.555, 6.387, -2.71], [2.555, 3.832, -2.71], [2.555, 6.387, -2.71], [0.0, 6.387, -2.71], [0.0, 8.942, -2.71], [-3.832, 3.832, -1.807], [1.278, 1.278, -1.807], [3.832, 6.387, -1.807], [-1.278, 3.832, -1.807], [-1.278, 6.387, -1.807], [3.832, 3.832, -1.807], [1.278, 3.832, -1.807], [1.278, 6.387, -1.807], [-3.832, 5.11, -0.903], [1.278, 2.555, -0.903], [-1.278, 2.555, -0.903], [-1.278, 5.11, -0.903], [-1.278, 7.665, -0.903], [3.832, 5.11, -0.903], [1.278, 5.11, -0.903], [1.278, 7.665, -0.903], [-2.555, 2.555, 0.0], [-2.555, 5.11, 0.0], [5.11, 5.11, 0.0], [0.0, 2.555, 0.0], [0.0, 5.11, 0.0], [0.0, 7.665, 0.0], [2.555, 2.555, 0.0], [2.555, 5.11, 0.0], [-2.555, 3.832, 0.903], [-2.555, 6.387, 0.903], [0.0, 1.278, 0.903], [0.0, 3.832, 0.903], [0.0, 6.387, 0.903], [0.0, 8.942, 0.903], [2.555, 3.832, 0.903], [2.555, 6.387, 0.903], [3.832, 6.387, 1.807], [-1.278, 3.832, 1.807], [-3.832, 3.832, 1.807], [1.278, 1.278, 1.807], [1.278, 3.832, 1.807], [1.278, 6.387, 1.807], [-1.278, 6.387, 1.807], [3.832, 3.832, 1.807], [-1.278, 2.555, 2.71], [-1.278, 5.11, 2.71], [-3.832, 5.11, 2.71], [1.278, 2.555, 2.71], [1.278, 5.11, 2.71], [1.278, 7.665, 2.71], [-1.278, 7.665, 2.71], [3.832, 5.11, 2.71], [5.113, 5.117, 3.608], [-0.003, 2.552, 3.608], [2.559, 7.673, 3.595], [-2.551, 5.115, 3.604], [2.56, 2.555, 3.601], [2.559, 5.106, 3.591], [-0.008, 5.108, 3.602], [-0.002, 7.671, 3.6], [2.558, 6.393, 4.493], [2.563, 3.828, 4.494], [-0.017, 3.822, 4.512], [-2.549, 3.842, 4.513], [0.009, 8.95, 4.509], [-0.013, 6.391, 4.514], [-2.559, 6.387, 4.518], [0.01, 1.284, 4.532], [1.27, 3.822, 5.359], [1.276, 6.378, 5.366], [-1.264, 8.951, 5.392], [-3.815, 3.849, 5.396], [3.834, 6.385, 5.399], [-1.3, 6.393, 5.419], [-1.289, 3.83, 5.425], [-3.813, 6.392, 5.442], [1.272, 5.071, 6.23], [1.291, 7.696, 6.279], [3.835, 5.135, 6.279], [-1.291, 7.658, 6.321], [1.294, 2.583, 6.328], [-1.269, 5.112, 6.373], [-3.798, 5.104, 6.375], [-1.308, 2.561, 6.377], [2.528, 4.921, 7.114], [2.506, 7.433, 7.132], [2.56, 2.906, 7.184], [-0.011, 7.69, 7.199], [0.08, 5.079, 7.218], [-2.524, 5.061, 7.238], [5.074, 5.118, 7.29], [0.053, 2.563, 7.318], [0.324, 6.413, 8.027], [-0.167, 8.949, 8.058], [0.027, 1.272, 8.157], [0.065, 3.81, 8.221], [1.918, 6.306, 8.392], [-2.429, 4.932, 8.651], [2.916, 4.09, 9.203], [-3.409, 6.469, 9.364], [-1.309, 2.269, 9.412], [-0.473, 5.293, 9.52], [0.69, 8.143, 9.546], [0.685, 3.341, 10.872], [1.835, 6.25, 10.893], [4.83, 5.369, 10.902], [-2.442, 4.32, 10.898], [-1.334, 7.372, 10.994], [2.775, 4.328, 12.393], [-3.414, 6.377, 12.416], [-1.343, 2.27, 12.425], [-0.301, 5.321, 12.45], [0.734, 8.413, 12.459], [0.708, 3.29, 13.934], [4.802, 5.341, 13.931], [-1.331, 7.376, 13.939], [-2.358, 4.309, 13.943], [1.744, 6.347, 13.946], [-1.324, 2.259, 15.435], [2.764, 4.309, 15.416], [-3.381, 6.356, 15.422], [0.713, 8.404, 15.44], [-0.307, 5.325, 15.43], [0.713, 3.276, 16.942], [4.804, 5.33, 16.963], [-1.325, 7.383, 16.933], [-2.351, 4.312, 16.915], [1.738, 6.346, 16.913]]}, "structure_relaxed_in_r2scan": {"lattice_angstrom": [[5.11, 5.11, 0.0], [-5.11, 5.11, 0.0], [1.036, 2.766, 29.349]], "species": ["Ti", "Ti", "Ti", "Ti", "Ti", "Re", "Re", "Re", "Re", "Re", "Ti", "Ti", "Ti", "Ti", "Ti", "B", "B", "B", "B", "N", "N", "N", "N", "N", "N", "N", "N", "B", "B", "B", "B", "B", "B", "B", "B", "N", "N", "N", "N", "N", "N", "N", "N", "B", "B", "B", "B", "B", "B", "B", "B", "N", "N", "N", "N", "N", "N", "N", "N", "B", "B", "B", "B", "B", "B", "B", "B", "N", "N", "N", "N", "N", "N", "N", "N", "B", "B", "B", "B", "B", "B", "B", "B", "N", "N", "N", "N", "N", "N", "N", "N", "B", "B", "B", "B", "B", "B", "B", "B", "N", "N", "N", "N", "N", "N", "N", "N", "B", "B", "B", "B", "B", "B", "B", "B", "N", "N", "N", "N", "N", "N", "N", "N", "B", "B", "B", "B", "B", "B", "B", "B", "N", "N", "N", "N", "N", "N", "N", "N", "B", "B", "B", "B", "B", "B", "B", "B", "N", "N", "N", "N", "B", "N", "Ti", "Ti", "Ti", "Ti", "Ti", "Re", "Re", "Re", "Re", "Re", "Ti", "Ti", "Ti", "Ti", "Ti", "Re", "Re", "Re", "Re", "Re", "Ti", "Ti", "Ti", "Ti", "Ti", "Re", "Re", "Re", "Re", "Re"], "cartesian_positions_angstrom": [[-3.322, 6.663, -11.021], [0.761, 8.682, -11.016], [-1.282, 2.556, -10.952], [2.832, 4.557, -10.973], [-0.279, 5.671, -10.976], [1.819, 6.656, -9.52], [0.729, 3.572, -9.523], [-0.373, 0.428, -9.424], [-2.181, 4.688, -9.431], [-1.281, 7.667, -9.181], [1.426, 1.515, -8.192], [1.134, 8.708, -8.189], [2.664, 4.85, -7.946], [-0.116, 5.37, -7.945], [-1.284, 2.55, -7.54], [-2.46, 5.044, -7.173], [5.015, 5.178, -7.172], [-2.156, 7.696, -7.079], [-0.396, 7.635, -7.08], [-0.064, 3.868, -6.386], [2.618, 6.353, -6.383], [-0.016, 8.972, -6.343], [-2.539, 6.36, -6.343], [0.027, 1.254, -6.325], [-2.583, 3.858, -6.326], [-0.015, 6.47, -6.251], [2.569, 3.751, -6.252], [1.23, 3.82, -5.496], [1.324, 6.402, -5.494], [3.812, 6.375, -5.428], [-1.256, 3.845, -5.43], [-3.82, 3.826, -5.406], [1.264, 1.286, -5.406], [3.792, 3.849, -5.364], [-1.237, 6.371, -5.364], [1.278, 5.11, -4.55], [1.263, 2.551, -4.522], [1.291, 7.671, -4.522], [-3.833, 5.111, -4.513], [-1.278, 2.555, -4.516], [3.837, 5.11, -4.5], [-1.282, 5.109, -4.499], [-1.279, 7.665, -4.486], [5.11, 5.112, -3.604], [-0.004, 2.553, -3.618], [-2.552, 2.557, -3.617], [-2.555, 5.108, -3.604], [2.546, 2.559, -3.607], [2.543, 5.11, -3.622], [0.013, 5.11, -3.622], [0.007, 7.661, -3.607], [0.0, 1.278, -2.71], [0.0, 3.832, -2.71], [-2.555, 3.832, -2.71], [-2.555, 6.387, -2.71], [2.555, 3.832, -2.71], [2.555, 6.387, -2.71], [0.0, 6.387, -2.71], [0.0, 8.942, -2.71], [-3.832, 3.832, -1.807], [1.278, 1.278, -1.807], [3.832, 6.387, -1.807], [-1.278, 3.832, -1.807], [-1.278, 6.387, -1.807], [3.832, 3.832, -1.807], [1.278, 3.832, -1.807], [1.278, 6.387, -1.807], [-3.832, 5.11, -0.903], [1.278, 2.555, -0.903], [-1.278, 2.555, -0.903], [-1.278, 5.11, -0.903], [-1.278, 7.665, -0.903], [3.832, 5.11, -0.903], [1.278, 5.11, -0.903], [1.278, 7.665, -0.903], [-2.555, 2.555, 0.0], [-2.555, 5.11, 0.0], [5.11, 5.11, 0.0], [0.0, 2.555, 0.0], [0.0, 5.11, 0.0], [0.0, 7.665, 0.0], [2.555, 2.555, 0.0], [2.555, 5.11, 0.0], [-2.555, 3.832, 0.903], [-2.555, 6.387, 0.903], [0.0, 1.278, 0.903], [0.0, 3.832, 0.903], [0.0, 6.387, 0.903], [0.0, 8.942, 0.903], [2.555, 3.832, 0.903], [2.555, 6.387, 0.903], [3.832, 6.387, 1.807], [-1.278, 3.832, 1.807], [-3.832, 3.832, 1.807], [1.278, 1.278, 1.807], [1.278, 3.832, 1.807], [1.278, 6.387, 1.807], [-1.278, 6.387, 1.807], [3.832, 3.832, 1.807], [-1.278, 2.555, 2.71], [-1.278, 5.11, 2.71], [-3.832, 5.11, 2.71], [1.278, 2.555, 2.71], [1.278, 5.11, 2.71], [1.278, 7.665, 2.71], [-1.278, 7.665, 2.71], [3.832, 5.11, 2.71], [5.114, 5.115, 3.617], [-0.002, 2.546, 3.612], [2.557, 7.674, 3.607], [-2.553, 5.114, 3.613], [2.558, 2.548, 3.61], [2.558, 5.114, 3.605], [-0.01, 5.111, 3.61], [-0.002, 7.674, 3.611], [2.556, 6.4, 4.505], [2.556, 3.825, 4.494], [-0.014, 3.82, 4.508], [-2.546, 3.844, 4.521], [0.002, 8.953, 4.524], [-0.011, 6.394, 4.514], [-2.552, 6.381, 4.53], [0.007, 1.281, 4.536], [1.269, 3.819, 5.38], [1.266, 6.379, 5.38], [-1.277, 8.953, 5.414], [-3.815, 3.845, 5.414], [3.837, 6.38, 5.416], [-1.292, 6.398, 5.436], [-1.285, 3.823, 5.434], [-3.812, 6.397, 5.453], [1.274, 5.077, 6.242], [1.287, 7.691, 6.285], [3.831, 5.132, 6.295], [-1.294, 7.661, 6.335], [1.289, 2.58, 6.334], [-1.275, 5.109, 6.367], [-3.804, 5.107, 6.376], [-1.303, 2.554, 6.37], [2.527, 5.04, 7.12], [2.504, 7.408, 7.132], [2.552, 2.839, 7.219], [-0.013, 7.699, 7.214], [0.075, 5.09, 7.209], [-2.529, 5.059, 7.238], [5.081, 5.119, 7.3], [0.046, 2.566, 7.302], [0.323, 6.414, 8.024], [-0.163, 8.957, 8.069], [0.037, 1.282, 8.155], [0.049, 3.818, 8.203], [1.921, 6.338, 8.401], [-2.441, 4.909, 8.65], [2.911, 4.117, 9.202], [-3.398, 6.491, 9.354], [-1.249, 2.346, 9.411], [-0.486, 5.332, 9.487], [0.78, 8.267, 9.585], [0.75, 3.367, 10.839], [1.896, 6.287, 10.848], [4.859, 5.381, 10.913], [-2.376, 4.351, 10.92], [-1.293, 7.4, 10.939], [2.818, 4.329, 12.334], [-3.346, 6.399, 12.378], [-1.267, 2.285, 12.388], [-0.232, 5.336, 12.402], [0.798, 8.408, 12.431], [0.78, 3.286, 13.878], [4.869, 5.323, 13.87], [-1.267, 7.375, 13.913], [-2.286, 4.306, 13.898], [1.797, 6.352, 13.898], [-1.251, 2.259, 15.392], [2.816, 4.307, 15.364], [-3.317, 6.354, 15.374], [0.776, 8.397, 15.403], [-0.242, 5.318, 15.402], [0.77, 3.28, 16.91], [4.867, 5.326, 16.894], [-1.264, 7.372, 16.909], [-2.291, 4.306, 16.892], [1.801, 6.35, 16.897]]}}, {"contact_face": "(110)", "contact_strains_percent": [0.8, -4.9], "area_angstrom2": 39.2, "formula": "B57N57Re15Ti19", "electron_barrier_eV": 3.45, "hole_barrier_eV": 2.33, "interface_energy_J_per_m2": 3.46, "k_mesh": [6, 4, 1], "largest_force_eV_per_angstrom": 0.286, "relaxation_settled": true, "thickest_mixed_layer_angstrom": 0.9, "contact_atoms": 34, "contact_atoms_over_3.6_angstrom_from_the_semiconductors": 16, "structure_from_the_learned_potential": {"lattice_angstrom": [[5.11, 0.0, 0.0], [0.0, 7.665, 0.0], [-0.311, -1.797, 30.383]], "species": ["Ti", "Ti", "Ti", "Re", "Re", "Re", "B", "Re", "Re", "Ti", "Ti", "Ti", "B", "N", "N", "N", "N", "N", "B", "B", "B", "B", "B", "B", "N", "N", "N", "N", "N", "N", "B", "B", "B", "B", "B", "B", "N", "N", "N", "N", "N", "N", "B", "B", "B", "B", "B", "B", "N", "N", "N", "N", "N", "N", "B", "B", "B", "B", "B", "B", "N", "N", "N", "N", "N", "N", "B", "B", "B", "B", "B", "B", "N", "N", "N", "N", "N", "N", "B", "B", "B", "B", "B", "B", "N", "N", "N", "N", "N", "N", "B", "B", "B", "B", "B", "B", "N", "N", "N", "N", "N", "N", "B", "B", "B", "B", "B", "B", "N", "N", "N", "N", "N", "N", "B", "B", "B", "B", "B", "B", "N", "N", "N", "N", "B", "Ti", "Re", "Ti", "Ti", "Ti", "Re", "Ti", "Re", "Re", "Ti", "Ti", "Re", "Re", "Re", "Ti", "Ti", "Ti", "Re", "Re", "Re", "Ti", "Ti", "Ti"], "cartesian_positions_angstrom": [[5.009, 2.501, -12.065], [3.332, 5.005, -12.044], [1.713, 7.553, -12.009], [2.448, 2.431, -11.913], [0.781, 5.051, -11.895], [4.281, 7.58, -11.895], [0.608, 1.179, -10.446], [2.673, 6.11, -9.752], [3.984, 3.76, -9.74], [1.404, 3.614, -9.668], [3.507, 1.095, -9.659], [0.187, 6.438, -9.543], [1.198, 1.119, -8.857], [2.11, 0.05, -8.487], [1.339, 5.11, -8.194], [3.865, 5.174, -8.176], [3.807, 2.486, -8.124], [1.265, 2.369, -8.051], [0.038, 5.135, -7.299], [2.58, 5.115, -7.26], [5.084, 2.522, -7.241], [2.552, 2.526, -7.209], [2.849, 0.011, -7.155], [4.66, 0.01, -6.993], [5.115, 3.836, -6.363], [0.012, 6.404, -6.338], [2.558, 3.829, -6.34], [2.586, 6.374, -6.319], [5.08, 1.262, -6.285], [2.572, 1.276, -6.268], [3.839, 3.839, -5.443], [1.279, 3.835, -5.44], [1.295, 6.402, -5.43], [1.275, 1.258, -5.399], [3.824, 6.36, -5.384], [3.814, 1.297, -5.354], [1.276, 5.107, -4.532], [1.267, 2.561, -4.521], [3.836, 5.099, -4.515], [1.281, -0.01, -4.507], [3.829, 2.57, -4.504], [3.828, 7.658, -4.496], [2.55, -0.008, -3.598], [2.544, 2.567, -3.604], [2.549, 5.107, -3.609], [5.116, -0.005, -3.601], [5.108, 2.565, -3.602], [5.116, 5.106, -3.608], [2.555, 1.278, -2.71], [2.555, 3.832, -2.71], [2.555, 6.387, -2.71], [5.11, 1.278, -2.71], [5.11, 3.832, -2.71], [5.11, 6.387, -2.71], [3.832, 6.387, -1.807], [3.832, 1.278, -1.807], [3.832, 3.832, -1.807], [1.278, 6.387, -1.807], [1.278, 1.278, -1.807], [1.278, 3.832, -1.807], [3.832, 7.665, -0.903], [3.832, 2.555, -0.903], [3.832, 5.11, -0.903], [1.278, 7.665, -0.903], [1.278, 2.555, -0.903], [1.278, 5.11, -0.903], [0.0, 5.11, 0.0], [0.0, 0.0, 0.0], [0.0, 2.555, 0.0], [2.555, 5.11, 0.0], [2.555, 0.0, 0.0], [2.555, 2.555, 0.0], [0.0, 6.387, 0.903], [0.0, 1.278, 0.903], [0.0, 3.832, 0.903], [2.555, 6.387, 0.903], [2.555, 1.278, 0.903], [2.555, 3.832, 0.903], [1.278, 3.832, 1.807], [1.278, 6.387, 1.807], [1.278, 1.278, 1.807], [3.832, 3.832, 1.807], [3.832, 6.387, 1.807], [3.832, 1.278, 1.807], [1.278, 5.11, 2.71], [1.278, 7.665, 2.71], [1.278, 2.555, 2.71], [3.832, 5.11, 2.71], [3.832, 7.665, 2.71], [3.832, 2.555, 2.71], [2.555, 2.556, 3.611], [2.554, 5.097, 3.617], [2.56, 0.005, 3.591], [0.001, 2.55, 3.607], [0.002, 5.101, 3.608], [-0.004, 0.004, 3.605], [5.117, 6.384, 4.502], [2.566, 6.385, 4.502], [-0.0, 1.285, 4.502], [5.106, 3.816, 4.523], [2.56, 1.284, 4.488], [2.557, 3.821, 4.542], [3.841, 6.394, 5.387], [1.285, 6.406, 5.386], [3.826, 1.284, 5.387], [1.296, 1.274, 5.382], [3.851, 3.817, 5.444], [1.256, 3.815, 5.431], [3.832, 0.013, 6.26], [1.235, 5.131, 6.305], [3.835, 5.104, 6.334], [1.321, 0.026, 6.285], [1.279, 2.5, 6.345], [3.851, 2.528, 6.373], [0.026, 7.741, 7.098], [5.096, 5.34, 7.196], [2.505, 5.124, 7.19], [2.557, 2.53, 7.257], [0.028, 2.299, 7.273], [2.598, 7.636, 7.257], [2.56, 6.358, 8.045], [5.108, 6.605, 8.082], [2.382, 3.873, 8.053], [2.719, 1.224, 8.25], [2.036, 1.071, 9.648], [3.879, 5.65, 9.33], [0.509, 3.246, 9.373], [4.702, 0.771, 9.272], [1.286, 5.816, 9.482], [3.103, 3.085, 9.626], [0.452, 7.077, 11.585], [1.348, 1.953, 11.687], [2.227, 4.532, 11.657], [3.912, 1.903, 11.673], [3.012, 7.085, 11.662], [4.776, 4.482, 11.73], [2.184, 0.666, 13.895], [3.891, 5.79, 13.907], [0.489, 3.224, 13.918], [4.74, 0.669, 13.893], [1.336, 5.792, 13.911], [3.041, 3.231, 13.925], [0.489, 7.056, 16.153], [2.194, 4.508, 16.16], [3.88, 1.953, 16.146], [3.04, 7.06, 16.166], [4.752, 4.515, 16.186], [1.322, 1.944, 16.163]]}, "structure_relaxed_in_r2scan": {"lattice_angstrom": [[5.11, 0.0, 0.0], [0.0, 7.665, 0.0], [-0.266, -1.783, 30.371]], "species": ["Ti", "Ti", "Ti", "Re", "Re", "Re", "B", "Re", "Re", "Ti", "Ti", "Ti", "B", "N", "N", "N", "N", "N", "B", "B", "B", "B", "B", "B", "N", "N", "N", "N", "N", "N", "B", "B", "B", "B", "B", "B", "N", "N", "N", "N", "N", "N", "B", "B", "B", "B", "B", "B", "N", "N", "N", "N", "N", "N", "B", "B", "B", "B", "B", "B", "N", "N", "N", "N", "N", "N", "B", "B", "B", "B", "B", "B", "N", "N", "N", "N", "N", "N", "B", "B", "B", "B", "B", "B", "N", "N", "N", "N", "N", "N", "B", "B", "B", "B", "B", "B", "N", "N", "N", "N", "N", "N", "B", "B", "B", "B", "B", "B", "N", "N", "N", "N", "N", "N", "B", "B", "B", "B", "B", "B", "N", "N", "N", "N", "B", "Ti", "Re", "Ti", "Ti", "Ti", "Re", "Ti", "Re", "Re", "Ti", "Ti", "Re", "Re", "Re", "Ti", "Ti", "Ti", "Re", "Re", "Re", "Ti", "Ti", "Ti"], "cartesian_positions_angstrom": [[4.981, 2.455, -12.026], [3.318, 4.969, -12.027], [1.694, 7.487, -11.99], [2.439, 2.376, -11.857], [0.769, 4.986, -11.904], [4.252, 7.547, -11.87], [0.618, 1.082, -10.438], [2.573, 6.128, -9.739], [3.965, 3.747, -9.706], [1.342, 3.591, -9.664], [3.598, 1.044, -9.553], [0.04, 6.284, -9.63], [1.177, 1.098, -8.829], [2.121, 0.058, -8.463], [1.311, 5.106, -8.206], [3.841, 5.188, -8.18], [3.8, 2.481, -8.113], [1.24, 2.36, -8.044], [0.023, 5.149, -7.312], [2.56, 5.12, -7.275], [5.072, 2.541, -7.237], [2.539, 2.518, -7.222], [2.842, 0.023, -7.163], [4.705, 0.039, -7.029], [5.109, 3.852, -6.359], [0.02, 6.421, -6.35], [2.553, 3.832, -6.349], [2.588, 6.389, -6.324], [5.083, 1.276, -6.282], [2.569, 1.274, -6.27], [3.831, 3.836, -5.445], [1.278, 3.838, -5.447], [1.295, 6.416, -5.439], [1.273, 1.269, -5.408], [3.831, 6.369, -5.396], [3.813, 1.295, -5.357], [1.284, 5.119, -4.539], [1.271, 2.564, -4.518], [3.838, 5.106, -4.522], [1.281, 0.002, -4.509], [3.833, 2.568, -4.502], [3.835, 7.659, -4.492], [2.555, -0.004, -3.606], [2.548, 2.565, -3.613], [2.555, 5.107, -3.618], [5.115, -0.001, -3.606], [5.111, 2.559, -3.611], [5.117, 5.108, -3.623], [2.555, 1.278, -2.71], [2.555, 3.832, -2.71], [2.555, 6.387, -2.71], [5.11, 1.278, -2.71], [5.11, 3.832, -2.71], [5.11, 6.387, -2.71], [3.832, 6.387, -1.807], [3.832, 1.278, -1.807], [3.832, 3.832, -1.807], [1.278, 6.387, -1.807], [1.278, 1.278, -1.807], [1.278, 3.832, -1.807], [3.832, 7.665, -0.903], [3.832, 2.555, -0.903], [3.832, 5.11, -0.903], [1.278, 7.665, -0.903], [1.278, 2.555, -0.903], [1.278, 5.11, -0.903], [0.0, 5.11, 0.0], [0.0, 0.0, 0.0], [0.0, 2.555, 0.0], [2.555, 5.11, 0.0], [2.555, 0.0, 0.0], [2.555, 2.555, 0.0], [0.0, 6.387, 0.903], [0.0, 1.278, 0.903], [0.0, 3.832, 0.903], [2.555, 6.387, 0.903], [2.555, 1.278, 0.903], [2.555, 3.832, 0.903], [1.278, 3.832, 1.807], [1.278, 6.387, 1.807], [1.278, 1.278, 1.807], [3.832, 3.832, 1.807], [3.832, 6.387, 1.807], [3.832, 1.278, 1.807], [1.278, 5.11, 2.71], [1.278, 7.665, 2.71], [1.278, 2.555, 2.71], [3.832, 5.11, 2.71], [3.832, 7.665, 2.71], [3.832, 2.555, 2.71], [2.555, 2.561, 3.609], [2.557, 5.104, 3.617], [2.555, 0.003, 3.598], [0.0, 2.555, 3.608], [-0.004, 5.108, 3.608], [-0.0, 0.005, 3.607], [5.108, 6.388, 4.503], [2.55, 6.385, 4.503], [0.0, 1.286, 4.505], [5.106, 3.824, 4.525], [2.56, 1.289, 4.486], [2.553, 3.827, 4.542], [3.825, 6.403, 5.39], [1.277, 6.412, 5.391], [3.818, 1.284, 5.393], [1.299, 1.28, 5.387], [3.847, 3.815, 5.449], [1.255, 3.815, 5.436], [3.834, 0.018, 6.264], [1.234, 5.132, 6.297], [3.833, 5.103, 6.331], [1.313, 0.03, 6.282], [1.273, 2.506, 6.346], [3.834, 2.53, 6.369], [0.023, 7.759, 7.094], [5.1, 5.336, 7.169], [2.501, 5.133, 7.202], [2.542, 2.543, 7.266], [0.011, 2.289, 7.272], [2.597, 7.643, 7.262], [2.568, 6.373, 8.052], [5.104, 6.605, 8.068], [2.367, 3.882, 8.073], [2.68, 1.219, 8.247], [2.008, 1.101, 9.61], [3.941, 5.64, 9.333], [0.523, 3.222, 9.363], [4.687, 0.785, 9.242], [1.321, 5.756, 9.454], [3.133, 3.09, 9.636], [0.469, 7.067, 11.542], [1.36, 1.94, 11.676], [2.252, 4.527, 11.627], [3.921, 1.906, 11.685], [3.046, 7.074, 11.695], [4.796, 4.47, 11.727], [2.205, 0.652, 13.903], [3.921, 5.784, 13.904], [0.504, 3.213, 13.919], [4.766, 0.653, 13.899], [1.364, 5.783, 13.912], [3.053, 3.225, 13.925], [0.514, 7.032, 16.178], [2.22, 4.489, 16.173], [3.901, 1.921, 16.159], [3.063, 7.033, 16.171], [4.777, 4.487, 16.172], [1.344, 1.922, 16.167]]}}], "notes_on_the_results": {"notes": ["the search could add or remove atoms at the chemical potentials given, as if from a reservoir, and the interface energy includes what that gained; had the two crystals been their only source, with pure elements left over, the same cells would give 3.66 J/m², or less if those elements reacted in turn"]}, "run_times": ["structure search with the learned potential PET-MAD, 2 runs (148 to 183 atoms): 726 to 979 s each on 16 vCPUs (Intel Xeon).", "r²SCAN relaxation in our DFT code, 2 runs (148 to 183 atoms): 172 to 648 s each on 16 vCPUs (Intel Xeon).", "r²SCAN single point in our DFT code (183 atoms): 512 s on 16 vCPUs (Intel Xeon).", "r²SCAN single point in our DFT code (148 atoms): 203 s on 16 vCPUs (Intel Xeon)."]}